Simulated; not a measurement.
{"formula": "Mn2PtAuSb2", "space_group": "R3m", "property": "Bader charges", "method": {"name": "r²SCAN, with Bader's analysis of the density", "program": "our DFT code", "known_error": "In our tests on over 100 crystals, our DFT code's and VASP's mean charges of an element differed by 0.01 e in the median, and by about 0.3 e at most, in perchlorates, where our DFT code's match a calculation with all the electrons."}, "notes": ["Sites are numbered by element in the order of the structure's list, and are given only where an element's atoms differ by 0.05 e or more.", "A Bader charge is not an oxidation state: in a salt it's usually smaller, and in an alloy it also counts how the atoms share the space.", "Our own script averages the atoms' charges, and gives any maximum of the density on a bond between two like atoms of a non-metal or metalloid to those atoms.", "Electrons between the atoms, as in an electride, count as an atom's unless the density has a maximum there.", "The values leave out spin–orbit coupling.", "The remaining notes are on the crystal's structure and ground state.", "r²SCAN can give a metal moments that are too large, or that the real one lacks, and can choose the wrong order.", "r²SCAN's large moments on Mn made several metals' volumes over 5% too large in our tests."], "structure": {"cell": {"a": 4.461, "c": 21.947}, "sites": [["Mn", "3a", 0, 0, 0], ["Mn", "3a", 0, 0, 0.4946], ["Pt", "3a", 0, 0, 0.1214], ["Au", "3a", 0, 0, 0.6231], ["Sb", "3a", 0, 0, 0.2438], ["Sb", "3a", 0, 0, 0.75]], "relaxed_in": "r²SCAN", "starting_structure": "a calculated one from the Alexandria database"}, "values": {"mean_charges_e": {"Mn": 0.98, "Pt": -1.33, "Au": -1.09, "Sb": 0.23}, "charges_of_unlike_sites_e": {"Sb1": 0.18, "Sb2": 0.27}, "mean_basin_volumes_Å3": {"Mn": 13.6, "Pt": 24.3, "Au": 24.8, "Sb": 24.9}}, "ground_state": {"method": "r²SCAN", "program": "our DFT code", "energy_above_hull_meV_per_atom": 15, "magnetic_order": "ferromagnetic"}, "run_times": {"this_property": ["Our DFT code, r²SCAN single point with Bader charges (6 atoms, 864 k-points, spin-polarised): 3.1 min on 4 vCPUs (Intel Xeon)."]}}